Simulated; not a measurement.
{"formula": "MgZnSe2", "space_group": "P3m1", "property": "point defect", "of": {"defect": "Al on Mg's site"}, "method": {"name": "HSE06 supercell at one k-point, with the atoms held where r²SCAN+rVV10 left them after a search in PBEsol, and corrected for its size", "program": "VASP 6.6.1, with our DFT code for the band gap and the permittivities, and pydefect 0.10.1 for the correction"}, "notes": ["Charges from +1 to −1 were calculated, in a supercell of 48 atoms whose images lie 10.6 Å apart. There, at one mean-value k-point, away from Γ, VASP relaxed twelve defect structures with PBEsol, and then, with r²SCAN+rVV10, the best at each charge that the defect held. A relaxation stops, often at its first step in the second functional, once it is predicted to gain under 4 meV more in the first or 8 meV in the second, and that gain is counted. One that runs out of steps may have up to 50 meV left. The size correction (after Kumagai and Oba) uses a static permittivity of 8.0 to 8.1 by axis.", "Only the nearest neighbours are listed, so longer bonds may be left out.", "The remaining notes are on the crystal's structure and ground state.", "The gap in r²SCAN+rVV10 is typically 20 to 30% too narrow, by our tests."], "caution": "Some of these results are doubtful; see the notes after them.", "structure": {"cell": {"a": 4.086, "c": 6.706}, "sites": [["Mg", "1a", 0, 0, 0], ["Zn", "1b", "1/3", "2/3", 0.4989], ["Se", "1a", 0, 0, 0.6157], ["Se", "1b", "1/3", "2/3", 0.1341]], "relaxed_in": "r²SCAN+rVV10", "starting_structure": "a calculated one from the Open Quantum Materials Database"}, "values": {"host_band_gap_eV": 2.77, "stable_charges": [1, 0], "transition_levels": [{"charges": "+1/0", "above_valence_band_eV": 2.74, "below_conduction_band_eV": 0.04, "kind": "shallow donor"}]}, "ground_state": {"method": "r²SCAN+rVV10", "program": "our DFT code", "energy_above_hull_meV_per_atom": 33, "magnetic_order": "none"}, "notes_on_the_results": {"notes": ["VASP then ran HSE06 on two of the defect's structures and on the perfect cell, with the atoms held. Those are the states that were stable in r²SCAN or might become so, and the hybrid hasn't tested any other charge. The valence-band top is the perfect cell's highest level, moved by r²SCAN's step from its k-point to the true top, and the gap of 2.8 eV is HSE06's by our DFT code.", "As the Fermi level rises through the gap, the defect's charge goes from +1 to 0. (+1/0) is shallow: no deeper state of its electron was found, and a hydrogen-like model with a calculated band mass of 0.17 free-electron masses binds it by roughly 0.035 eV. No negative state was found to be stable in the gap.", "Counting from the valence-band top, the study from r²SCAN+rVV10's energies, in the same gap, has (+1/0) shallow, about 0.035 eV from the conduction-band bottom by a hydrogen-like model.", "At a charge of +1, it has 4 Se at 2.40 to 2.45 Å, where Mg had 4 Se at 2.52 to 2.58 Å.", "A shallow level's depth isn't the hybrid's own, since the model takes its mass and permittivity from the study in r²SCAN. HSE06 often makes so wide a gap too narrow, by a few tenths of an eV or, in the widest, by over 2 eV, so levels may lie further from one edge or both than is given, and one just inside the true gap may be missed.", "The remaining notes are on the crystal's structure and ground state.", "Another structure of this formula, one from Alexandria in space group Pna2_1, lies 9 meV per atom below the crystal."], "on_the_method": {"known_error": "Twenty donors' levels were 0.13 eV from measured ones on average, but the eight deeper than 0.1 eV were 0.3 off and the worst 1.2."}}, "run_times": {"this_property": ["Our DFT code, r²SCAN single point, 2 runs (4 atoms): 5 s (450 k-points) and 6 s (144 k-points) on 4 vCPUs (AMD EPYC).", "Our DFT code, r²SCAN single point with band energies, 2 runs (4 atoms, 144 k-points): 4 s (bands at 4 k-points) and 6 s (bands at 82 k-points) on 4 vCPUs (AMD EPYC).", "Our DFT code, HSE06 single point (4 atoms, 144 k-points): 14 s on 16 vCPUs (AMD EPYC).", "Our DFT code, r²SCAN single point with band energies (4 atoms, 240 k-points, bands at 4 k-points): 7 s on 4 vCPUs (AMD EPYC).", "Our DFT code, r²SCAN DFPT Γ-point phonons, permittivity and Born charges with their ground state (4 atoms, 196 k-points, further k-points of its own for the field's response): 58 s on 4 vCPUs (AMD EPYC).", "pydefect, finite-size charge corrections, 13 runs: 2 to 3 s each on 4 vCPUs (AMD EPYC), summing to 30 s.", "Its runs, timed or not, include those on the perfect crystal, and the semilocal search for the defect's structures."]}}